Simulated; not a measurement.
{"formula": "AgUI6", "space_group": "P-31m", "property": "magnetic ground state among collinear orders", "method": {"name": "r²SCAN+rVV10", "program": "dft", "known_error": "On compounds of Ce, Yb and the actinides in our tests, it told rightly whether a magnet has a net moment or is an antiferromagnet in 29 of 41, and gave moments to 30 of 43 that have no magnetic order. Its competing phases and elements may have used any of our builds. Put on one zero, their energies agreed within 0.13 meV per atom in nine of ten, but about one magnetic run in fifty ended in another state."}, "notes": ["The moments are spins alone, and a site's is that within a sphere whose radius is about 0.4 of its atom's shortest bond.", "The values with spin–orbit coupling rest on a further run, with no atom moved and the spins started along c. All the others leave it out. A small change in an actinide's spin doesn't show that the coupling matters little.", "A partly filled 5f shell has several states in r²SCAN, and a calculation can end in one that is up to 0.1 eV per atom above the lowest, with another gap and another ranking of the magnetic orders.", "The moments on uranium are the spins alone, without the orbital moment, which opposes the spin and is usually as large or larger. The real moments on uranium, and their order, may be quite different, or they may vanish.", "r²SCAN puts the filled 5f levels of uranium too high and the empty ones too low, so the real gap may be much wider than r²SCAN's, as it was by 1.5 to 2 eV in our tests of three dioxides."], "caution": "Some of these results are doubtful; see the notes after them.", "values": {"magnetic_order": "antiferromagnetic", "kind_of_order_is_decided_in_this_method": true, "net_moment_μB_per_formula_unit": 0.0, "site_moments_μB": {"U": [1.45, -1.45], "I": [0.06, -0.06]}, "with_spin_orbit": {"sizes_of_spin_moments_μB": {"U": 1.31}}, "without_it_on_the_same_k_points": {"sizes_of_spin_moments_μB": {"U": 1.45}}, "list_of_orders": [{"order": "the ground state's order (spins opposed in none of the U–U pairs at 6.99 Å and 2/3 at 7.27 Å)", "energy_meV_per_magnetic_atom": -2.8}, {"order": "spins opposed in all of the U–U pairs at 6.99 Å and 2/3 at 7.27 Å", "energy_meV_per_magnetic_atom": -2.6}, {"order": "spins opposed in all of the U–U pairs at 6.99 Å and none at 7.27 Å", "energy_meV_per_magnetic_atom": -1.9}, {"order": "parallel spins", "energy_meV_per_magnetic_atom": 0}]}, "structure": {"cell": {"a": 7.268, "c": 6.99}, "sites": [["Ag", "1a", 0, 0, 0], ["U", "1b", 0, 0, 0.5], ["I", "6k", 0.3299, 0, 0.258]], "relaxed_in": "r²SCAN+rVV10", "starting_structure": "a guess, made by putting other elements into another crystal's structure, and relaxing or resizing it with learned potentials"}, "ground_state": {"method": "r²SCAN+rVV10", "program": "dft", "energy_above_hull_meV_per_atom": 0}, "notes_on_the_results": {"notes": ["By their coarse meshes of k-points, the list's energies can be several meV off.", "Spins are parallel out to 6.99 Å, and opposed in 2/3 of the U–U pairs at 7.27 Å and in 2/3 at 10.08 Å. The spins form alternating (100) layers, 6.3 Å apart. With its spins parallel, the net moment is 1.00 μB per formula unit, which counts the spin outside the spheres too.", "This is the lowest state found from nine collinear starts. The list's distances and energies, per U, are from rougher runs with fewer k-points, on the structure relaxed from parallel spins. With the full k-points, and relaxed only where that promised a gain, this state lies 2.8 meV per U below parallel spins. Relaxing this order promised next to no gain, so its structure is the one to which the parallel start relaxed. The list leaves out the state without moments, which lies at +701.", "The ground state's band edges weren't searched for again with spin–orbit coupling, so its gap with that may be too wide."]}}